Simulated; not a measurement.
{"formula": "Cs2TlAgBr6", "space_group": "Fm-3m", "property": "an insulator's band gap by Slater's half-occupation idea, a semilocal stand-in for GW", "method": {"name": "the DFT-1/2 method, starting from the crystal as relaxed in r²SCAN+rVV10", "program": "VASP 6.6.1; Quantum ESPRESSO 7.5 for the free atoms' tabulated potentials", "run_in": "PBEsol-1/2", "in_general": "Ferreira, Marques and Teles's method (2008) adds to PBEsol the change in an atom's potential on losing half an electron, cut off to give the widest gap. It is self-consistent, without spin–orbit coupling. Against Tran and Blaha's measured gaps (2017), ours average 0.3 eV too wide for 32 semiconductors (at worst 1.0), and too narrow for five wide-gap oxides (0.5), seven wide-gap halides (1.0), and copper(I) oxide and halides (0.9). Quantum ESPRESSO's atomic code gives that change in the potential, and VASP the levels. Our own scripts trim the change, add it to the PAW data, choose the shells and radii, and find the band edges.", "caveats": ["Its base functional and its rule for d shells were kept here partly because the alternatives overshot measured gaps further, and this crystal may have been among those compared."]}, "caution": "Some of these results are doubtful; see the notes after them.", "structure": {"cell": {"a": 11.046}, "sites": [["Cs", "8c", 0.25, 0.25, 0.25], ["Tl", "4a", 0, 0, 0], ["Ag", "4b", 0.5, 0.5, 0.5], ["Br", "24e", 0.2521, 0, 0]], "relaxed_in": "r²SCAN+rVV10", "starting_structure": "a calculated one from the Materials Project"}, "values": {"band_gap_in_PBEsol-1/2_in_eV": 0.11, "excess_of_the_least_direct_gap_over_the_band_gap_in_PBEsol-1/2_in_eV": 0}, "notes_on_the_results": {"notes": ["Band gap in PBEsol-1/2, by VASP, on the structure that r²SCAN+rVV10 gave: 0.11 eV, direct, at Γ. The crystal's ground state gave it no gap, and this method can open one in a real semimetal too, since it overshoots most semiconductors' gaps and leaves out spin–orbit coupling. In our tests it gave two of four real semimetals about 0.6 eV.", "In plain PBEsol, the valence top's projection on the atoms' orbitals is 60% Br p and 35% Ag d. Half an electron was taken from each of Br 4p and Ag 4d.", "The radii were scanned on a coarser k-mesh, where plain PBEsol gives no gap, and its bands overlap by at least 0.23 eV. Each shell was scanned with the other kept shells corrected. With Br 4p's potential cut off at 1.54, 1.80 and 2.11 Å, the gap is 0.03, 0.11 and 0.00 eV, against 0.00 without it, so 1.78 Å was taken, at the peak of a curve through those. With Ag 4d's potential cut off at 1.05, 1.23 and 1.44 Å, the gap is 0.05, 0.11 and 0.05 eV, against 0.00 without it, so 1.23 Å was taken.", "With the correction, the projection is 60% Br p and 36% Ag d at the valence top, and 56% Tl s and 24% Br p at the conduction bottom.", "Band gap in r²SCAN+rVV10 itself, by our DFT code in the ground state: none, as the valence and conduction bands overlap, by at least 0.19 eV. The valence bands' top is at Γ, and the conduction bands' bottom at a point near k = (0.17, 0.17, 0.17). The bands cross or nearly do, for instance at Γ. Here k is in the reciprocal axes of the conventional cell."], "on_the_method": {"caveats": ["The crystal's ground state gave it no gap, and this method can open one in a real semimetal too, since it overshoots most semiconductors' gaps and leaves out spin–orbit coupling. In our tests it gave two of four real semimetals about 0.6 eV."]}}, "run_times": {"this_calculation": ["VASP, PBEsol-1/2 ground state and band-edge search, with the coarser runs that choose the correction (10 atoms, 4×4×4 k-mesh): 17 min on 16 vCPUs (AMD EPYC)."]}}